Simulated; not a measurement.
{"step": "HF* → F* + H*", "face": "Ti₅Si₃(0001)", "about": "Part of a network of reactions for the thermal atomic layer deposition of Ti5Si3 on itself. The slab was cut from the crystal at rev-vdW-DF2's lattice (a = 7.444, c = 5.105 Å), and is 7.7 Å thick, with its lowest 53% of atoms held and Si and Ti outermost. In rev-vdW-DF2 it had the lowest surface energy of 13 endings of 3 low-index faces that aren't polar, each in its smallest cell, at chemical potentials midway between those of the film's equilibria with its two neighbouring solids. It's a magnet in rev-vdW-DF2, with up to 0.3 μB on an atom, and the learned potentials that proposed its structures take no spin. In rev-vdW-DF2's tests of this slab with Cl, CO and an adatom, a finer k-mesh than the energies' moved an energy of adsorption by up to 0.005 eV (0.2%), and more held layers by 0.08 eV (3.8%), where the percentages are of those energies' mean size. The moments lie in the slab's held underside, and the calculated crystal has none. They vary by a few μB a cell with the method and the k-mesh, at little cost in energy. r²SCAN+rVV10 would make the clean slab a stronger magnet, and 10 meV an atom lower than without spin, but that state isn't used.", "method": "Plane-wave PAW DFT in our DFT code. rev-vdW-DF2 made the structures and vibrations, from starts that learned potentials proposed, and r²SCAN+rVV10, optB88-vdW and RPBE are single points on those structures. optB88-vdW is close kin to rev-vdW-DF2, so their agreement shows little, and RPBE has no dispersion, so it binds large fragments too weakly. A star marks what is adsorbed. Each fragment is alone in its cell on a clean face, where a film that grows is crowded and rough. Energies are electronic, with no zero-point energy unless they say so. The slab is Ti54Si36, with its lowest 48 atoms held, in a cell of 1.44 nm² by 22.5 Å, with a dipole correction. Its k-mesh is 2×2 shifted for structures and 3×3 shifted for energies, which are extrapolated from a Gaussian smearing of 0.2 eV. Each energy had a search for lower electronic states. rev-vdW-DF2's also tested for a magnet, and the other methods have spin only where it found one. Wavenumbers are with the slab held still, so by the reduced mass the stretch of a bond to one of its atoms is too low, by up to about half where that atom is much the lighter. Reactants and products are each at their lowest found, and apart, from runs that aren't among those timed here. Free molecules and solids were relaxed in rev-vdW-DF2 too, in cells and meshes of their own, and each method has one cutoff for them and the slab. Atoms count as bonded within 1.22 times the sum of their covalent radii plus 0.1 Å, and hollows of different stacking aren't told apart.", "search": "The learned potential PET-MAD began 18 scans and 40 guesses with the bonds half made, and refined the lowest, which it also tried at 24 other places. Another learned potential climbed from 32 copies of the lowest tops. DFT tried 2 of the lowest paths, and a lower one may exist. Moves between sites and conformers are taken to be faster than the step. One calculator jumped between all these structures, which is the likely cause of any warning on its trajectory's energy.", "known_errors": ["Against 15 barriers of small molecules on Ru, Rh, Ir and NiAl, derived from measurements (three are those of functionals that match molecular beams, one of them RPBE), the mean absolute error was 0.41 eV (46% of the mean size) in rev-vdW-DF2, 0.50 (55%) in r²SCAN+rVV10, 0.35 (39%) in optB88-vdW and 0.16 (18%) in RPBE. On average rev-vdW-DF2 put the 7 from the gas 0.56 eV (77%) too low, the 5 splittings on the surface 0.29 eV (31%) too low and the 3 recombinations 0.28 eV (22%) too high. In rev-vdW-DF2, 29 differences between them of over 0.2 eV (0.87 on average) were 58% off, and 86% had the right sign. So rev-vdW-DF2 missed our pass mark (0.2 eV and 25%, with differences under 50% off and 85% right in sign). RPBE met it. Trends between faces are barely tested. No measured case had a halogen, a precursor or a large ligand, or was on Mo or a silicide.", "A random 162 steps were searched again on PET-MAD alone, about three times as hard and from another seed. In rev-vdW-DF2 its top was over 0.1 eV lower (about 14% of a typical barrier) in 24, and that much higher in 11. Only 10 of the lower ones were converged saddles that lead to the products, and those were at most 0.5 eV lower.", "As a test of the program alone, VASP made r²SCAN+rVV10 single points on the same structures for 1099 steps of smaller fragments without spin. Its barriers differed from our DFT code's by a mean 0.004 eV (0.6% of their mean size), and by at most 0.03."], "outcome": "The top is a saddle that was converged on DFT's forces, with a negative curvature along its mode. DFT relaxations from its two sides gave the structures before and after it. Those could stop at 0.05 eV/Å, so either may be a shelf and no true minimum.", "top_above_the_reactants_eV": {"rev-vdW-DF2": 0.02, "r²SCAN+rVV10": 0.03, "optB88-vdW": 0.02, "RPBE": 0.05, "range": "0.03 eV, of values near zero (0.01 eV without RPBE)"}, "top_above_the_free_molecule_eV": {"rev-vdW-DF2": -0.53, "r²SCAN+rVV10": -0.6, "optB88-vdW": -0.53, "RPBE": -0.21, "range": "0.39 eV, 83% of their mean size (0.07 eV without RPBE)", "signs": "agree"}, "reaction_energy_eV": {"rev-vdW-DF2": -3.4, "r²SCAN+rVV10": -3.6, "optB88-vdW": -3.44, "RPBE": -3.04, "range": "0.56 eV, 17% of their mean size (0.20 eV without RPBE)", "signs": "agree"}, "rates": {"about": "By transition-state theory, at kT/h over the highest in free energy of the top and the two sides, with no tunnelling, diffusion or count of equivalent paths. Where two fragments meet, a constant is per site, and is to be multiplied by both coverages. The adsorbate's atoms vibrate harmonically on a rigid slab, with imaginary modes and those under 50 cm⁻¹ raised to that, which understates the entropy of what is loosely bound.", "°C": [200, 300, 400], "forward": {"rev-vdW-DF2_zero_point_change_to_the_top_eV": -0.09, "rev-vdW-DF2_prefactor_over_the_top_at_300_°C_per_s": "3.6e+12", "log10_rate_constant_per_s": {"rev-vdW-DF2": [13.0, 13.1, 13.1], "r²SCAN+rVV10": [13.0, 13.1, 13.0], "optB88-vdW": [13.0, 13.1, 13.1], "RPBE": [13.0, 12.9, 12.9], "range": [0.0, 0.2, 0.2], "range_without_RPBE": [0.0, 0.0, 0.1]}}, "backward": {"rev-vdW-DF2_zero_point_change_to_the_top_eV": -0.08, "rev-vdW-DF2_prefactor_over_the_top_at_300_°C_per_s": "3.7e+13", "log10_rate_constant_per_s": {"rev-vdW-DF2": [-22.4, -15.9, -11.4], "r²SCAN+rVV10": [-24.5, -17.7, -13.0], "optB88-vdW": [-22.8, -16.3, -11.7], "RPBE": [-18.6, -12.9, -8.9], "range": [5.9, 4.8, 4.1], "range_without_RPBE": [2.1, 1.8, 1.6]}}, "from_the_gas": {"about": "Of an ideal gas that is trapped at every collision, and then either leaves or takes this step, on 15 sites a nm².", "collisions_per_site_and_s_at_10_Pa": [18000.0, 16000.0, 15000.0], "log10_chance_per_collision": {"rev-vdW-DF2": [0.0, 0.0, 0.0], "r²SCAN+rVV10": [0.0, 0.0, 0.0], "optB88-vdW": [0.0, 0.0, 0.0], "RPBE": [-0.1, -0.2, -0.3], "range": [0.1, 0.2, 0.3], "range_without_RPBE": [0.0, 0.0, 0.0]}}}, "in_rev-vdW-DF2": {"apart": {"HF*": "F to 1 Ti", "F*": "F to 3 Ti", "H*": "H to 3 Ti"}, "along_the_path": {"before": {"eV_against_the_top_on_the_structures_mesh": -0.02, "parting_F1–H2_Å": 1.0, "bonded": "F to 1 Ti"}, "top": {"eV_against_the_top_on_the_structures_mesh": 0.0, "parting_F1–H2_Å": 1.11, "bonded": "F to 1 Ti; H to 1 Ti"}, "after": {"eV_against_the_top_on_the_structures_mesh": -2.35, "parting_F1–H2_Å": 2.65, "bonded": "F to 1 Ti; H to 3 Ti"}}, "at_the_top": {"bonds_to_the_slab_Å": {"F1–Ti(s)": [2.1], "H2–Ti(s)": [2.1]}, "own_bonds_Å": {"F1–H2": 1.11}, "bader_charge_e": -0.34, "bader_charges_e": {"F1": -0.7, "H2": 0.36}, "work_function_eV": {"clean": 4.54, "with_it": 4.65}, "d_band_centre_of_the_bonded_atoms_when_clean_eV": 0.95, "moment_of_the_cell_μB": {"clean": 2.07, "with_it": 1.46}, "largest_move_of_a_slab_atom_Å": 0.19, "wavenumbers_cm-1": "486i 81 184 486 545 1402", "structure_Å": "F1 0.00 0.00 2.03; H2 0.90 0.39 1.51; Ti(s) -0.34 -0.34 -0.02"}}, "notes": ["No barrier was sought between the gas and its adsorbed state."], "doubts": ["Some of these results are doubtful; see the notes after them."], "notes_on_the_results": {"doubts": ["HF* has no spin in r²SCAN+rVV10, which would make the slab a stronger magnet. Its energy includes rev-vdW-DF2's change with spin less the clean slab's, of -0.01 eV.", "HF* had the program's warning on its electronic state: unconfirmed state.", "F* has no spin in r²SCAN+rVV10, which would make the slab a stronger magnet. Its energy includes rev-vdW-DF2's change with spin less the clean slab's, of -0.04 eV.", "F* had the program's warning on its electronic state: changed order, unconfirmed state.", "H* has no spin in r²SCAN+rVV10, which would make the slab a stronger magnet. Its energy includes rev-vdW-DF2's change with spin less the clean slab's, of -0.03 eV.", "H* had the program's warning on its electronic state: changed order, unconfirmed state.", "The top has no spin in r²SCAN+rVV10, which would make the slab a stronger magnet. Its energy includes rev-vdW-DF2's change with spin less the clean slab's, of 0.00 eV.", "The top had the program's warning on its electronic state: unconfirmed state."]}, "run_times": ["a search for a fragment's poses with the learned potential PET-MAD (92 atoms): 161 s on 16 vCPUs (AMD EPYC).", "a search for a step's saddles with the learned potential PET-MAD (92 atoms): 1,203 s on 16 vCPUs (Intel Xeon).", "rev-vdW-DF2 search for a saddle and its ends in our DFT code, with the learned potential PET-MAD choosing the steps (92 atoms): 1,617 s on 16 vCPUs (AMD EPYC).", "rev-vdW-DF2 relaxation of a slab in our DFT code (90 atoms): 360 s on 16 vCPUs (AMD EPYC).", "rev-vdW-DF2 single point on a slab in our DFT code, with a search for lower electronic states, 5 runs (90 to 92 atoms): 79 to 3,562 s each on 16 vCPUs (AMD EPYC, Intel Xeon).", "r²SCAN+rVV10 single point on a slab in our DFT code, with a search for lower electronic states, 2 runs (90 to 92 atoms): 187 to 295 s each on 16 vCPUs (AMD EPYC, Intel Xeon).", "optB88-vdW single point on a slab in our DFT code, with a search for lower electronic states, 2 runs (90 to 92 atoms): 1,603 to 1,674 s each on 16 vCPUs (AMD EPYC, Intel Xeon).", "RPBE single point on a slab in our DFT code, with a search for lower electronic states, 2 runs (90 to 92 atoms): 733 to 799 s each on 16 vCPUs (AMD EPYC).", "searches for saddles and their ends with a learned potential, and not DFT (92 atoms): 15 s on one shared H100.", "rev-vdW-DF2 force constants of an adsorbate by finite differences in our DFT code (92 atoms): 573 s on 16 vCPUs (AMD EPYC)."]}